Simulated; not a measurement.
{"formula": "Pd9Pt2Ag", "space_group": "P4/mmm", "property": "electric field gradients and quadrupole couplings", "method": {"name": "r²SCAN", "program": "our DFT code", "known_error": "These runs use our DFT code's usual PAW data, as the ground state did."}, "notes": ["The gradients are for atoms at rest. Vzz is the tensor's principal value of largest size. A coupling is the size of eQVzz/h, for the isotope's tabulated quadrupole moment Q (Stone, IAEA, INDC(NDS)-0833, 2021). A site's number counts its element's sites in the structure's order.", "Spin–orbit coupling is left out, which can move the gradients at and beside Pt. In our tests it moved some heavy elements' by next to nothing, and Bi's in Bi₂Se₃ by over half.", "We haven't compared a gradient at Pt with measurement, so the known error doesn't cover it.", "The gradients are those of the magnetic state, whose order, uneven filling of the orbitals or slight distortion can give a site a gradient or an asymmetry that the structure's symmetry forbids. Where it makes a site's atoms differ, the largest is given. An NQR line leaves out the hyperfine field of that order, which would split it.", "The remaining notes are on the crystal's structure and ground state.", "The magnetic orders were compared without spin–orbit coupling, which is strong on Pt, and can change which is lowest."], "caution": "Some of these results are doubtful; see the notes after them.", "values": {"sites": {"Pd1": {"Vzz_1e21_V_per_m2": 2.51, "asymmetry": 0.0, "isotope": "105Pd", "quadrupole_coupling_size_MHz": 40.0, "highest_NQR_line_MHz": 12.0}, "Pd2": {"Vzz_1e21_V_per_m2": null}, "Pd3": {"Vzz_1e21_V_per_m2": -1.84, "asymmetry": 0.0, "isotope": "105Pd", "quadrupole_coupling_size_MHz": 29.3, "highest_NQR_line_MHz": 8.8}, "Pd4": {"Vzz_1e21_V_per_m2": 0.89, "asymmetry": 0.85, "isotope": "105Pd", "quadrupole_coupling_size_MHz": 14.2, "highest_NQR_line_MHz": 3.85}, "Pt": {"Vzz_1e21_V_per_m2": -1.21, "asymmetry": 0.0, "Vzz_axis": "along c"}, "Ag": {"Vzz_1e21_V_per_m2": 0.98, "asymmetry": 0.0}}}, "structure": {"cell": {"a": 3.918, "c": 11.854}, "sites": [["Pd", "1a", 0, 0, 0], ["Pd", "2e", 0, 0.5, 0.5], ["Pd", "2g", 0, 0, 0.334], ["Pd", "4i", 0, 0.5, 0.1695], ["Pt", "2h", 0.5, 0.5, 0.3359], ["Ag", "1c", 0.5, 0.5, 0]], "relaxed_in": "r²SCAN", "starting_structure": "a calculated one from the Alexandria database"}, "ground_state": {"method": "r²SCAN", "program": "our DFT code", "energy_above_hull_meV_per_atom": 15, "magnetic_order": "ferromagnetic", "kind_of_order_is_decided_in_this_method": false}, "notes_on_the_results": {"notes": ["In 10²¹ V/m², Vzz comes out as −1.46 (asymmetry 0.03) at Pd2. That isn't given as a value, since it changes much with the k-points.", "At Pt, a coarser mesh of k-points changes the gradient by 7%.", "By Löwdin's projections in our DFT code, Pt's d orbitals hold 8.98 electrons, and dxy + dx²−y² − (dxz + dyz)/2 − dz² is −0.01, with z along the axis of Vzz. These counts move charge from anions to cations, so they compare only between sites with like neighbours, and to about 0.03 electron. A positive imbalance makes Vzz more positive, but uneven p orbitals, which aren't counted, often outweigh it.", "The gradient at Pd1, Pd3, Pd4 and Pt is what is left of large parts that cancel. In our repeats of gradients over 0.3 × 10²¹ V/m² that passed our other checks, our DFT code's and VASP's sizes differed by over a quarter at 3 of 36 sites of Pd.", "At Pd1, Pd3, Pd4 and Ag, a coarser mesh of k-points may change the gradient by up to a quarter, or by 0.04 × 10²¹ V/m² where it is small.", "Where the asymmetry is near 1, Vzz's sign and axis say little.", "The remaining notes are on the crystal's structure and ground state.", "The magnetic order is undecided, since the lowest states are too close to rank with confidence. DFT often gives a metal weak moments that the real one lacks, so this one's may not be real.", "Spin–orbit coupling takes the ground state's largest spin moment from 0.46 to 0.22 μB."]}, "run_times": {"this_property": ["Our DFT code, r²SCAN single point with electric field gradients, 3 runs (12 atoms, 1,014 k-points, spin-polarised): 40 s to 2.2 min each on 16 vCPUs (Intel Xeon), summing to 3.9 min.", "Our DFT code, r²SCAN search for the lowest filling of the orbitals with electric field gradients (12 atoms, 1,014 k-points, spin-polarised): 97 s on 16 vCPUs (Intel Xeon).", "Our DFT code, r²SCAN single point with electric field gradients on a coarser k-mesh as a check (12 atoms, 486 k-points, spin-polarised): 97 s on 4 vCPUs (Intel Xeon).", "Our DFT code, r²SCAN single point (12 atoms, 648 k-points, spin-polarised): 42 s on 16 vCPUs (AMD EPYC).", "Together these used 1.8 vCPU-hours."]}}